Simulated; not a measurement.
{"formula": "Th2BeC2", "space_group": "I4/mmm", "property": "plasma frequency and Fermi velocity", "method": {"name": "r²SCAN", "program": "The DFT code and BoltzTraP2 26.3.1", "known_error": "In our tests on 28 metals, its plasma frequencies missed the measured ones by 13% in the median and were mostly too high, most of all in the magnets Fe and FeSn, at 1.7 and 2.6 times the measured."}, "notes": ["BoltzTraP2 interpolated the bands from 210 irreducible k-points. The sums over the Fermi surface are at 300 K, without spin–orbit coupling. The plasma frequency is Drude's, unscreened. All electrons are taken to have one mean free path λ, which isn't calculated. Correlations that make electrons heavier are left out."], "structure": {"cell": {"a": 3.82, "c": 11.723}, "sites": [["Th", "4e", 0, 0, 0.3555], ["Be", "2a", 0, 0, 0], ["C", "4e", 0, 0, 0.1492]], "relaxed_in": "r²SCAN", "starting_structure": "a calculated one, made by putting other elements into a structure from the Materials Project or the Crystallography Open Database and relaxing it with the learned potential PET-OMat"}, "values": {"plasma_frequency_eV": 5.16, "rms_fermi_velocity_1e5_m_per_s": 5.89, "resistivity_times_mean_free_path_1e-16_ohm_m2": 11.7, "lowest_plasma_frequency_eV": 4.56, "highest_plasma_frequency_eV": 6.19, "resistivity_times_mean_free_path_along_best_axis_1e-16_ohm_m2": 7.99, "resistivity_times_mean_free_path_along_worst_axis_1e-16_ohm_m2": 15.3}, "ground_state": {"method": "r²SCAN", "program": "dft", "energy_above_hull_meV_per_atom": 0, "magnetic_order": "none"}, "notes_on_the_results": {"notes": ["The plasma frequency is 4.56 eV in the ab plane and 6.19 along c, with a root mean square of 5.16. On their own k-mesh, these sums have 0.50 states per eV and atom at the Fermi level.", "The resistivity times λ is 15.3 × 10⁻¹⁶ Ω m² in the ab plane and 7.99 along c, with a harmonic mean of 11.7."]}, "run_times": {"this_property": ["r²SCAN single point with band energies, 3 runs (5 atoms, 512 k-points): from 10 s (bands at 89 k-points) to 16 s (bands at 320 k-points) on 4 vCPUs (Intel Xeon), summing to 38 s.", "BoltzTraP2, band interpolation and Boltzmann transport, 2 runs (5 atoms, 3 bands): 9 s (89 irreducible k-points) and 12 s (210 irreducible k-points) on 4 vCPUs (Intel Xeon).", "Together these used 3.9 vCPU-minutes."]}}